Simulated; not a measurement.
{"formula": "Ca3MgCu2", "space_group": "C2/m", "property": "orbital make-up of the electronic states", "method": {"name": "r²SCAN, with Löwdin's projections of the states", "program": "our DFT code", "known_error": "In our tests on 61 crystals, our DFT code and VASP agreed within 0.05 eV on a centre and 1 point on a share nine times in ten, but another choice of orbitals often changes a share by 10 to 60% of itself, and typically moves a centre by 0.1 eV, or by 0.3 for an early metal's d and 0.7 for a metal's p."}, "notes": ["Our DFT code projects the states on free atoms' orbitals, made orthogonal by Löwdin's method, and our own script averages over energy, so counts and shares are approximate.", "A shell's centre is the mean energy of the middle 80% of its filled states, over all its element's atoms, and its marks are the means around their 10% and 90% points. Its count includes its share of the bonds, so a formally empty shell has one too.", "Energies are from the Fermi level, and states are counted down to −12 eV. A shell may have gaps between its marks, so its centre is a mean and needn't be a level. Weight in a distant band can pull a mark far out, and the centre too.", "Densities of states are of both spins, and are converged to about 5%, except beside narrow peaks and in dips. Those at the Fermi level are averaged over about 0.1 eV, so beside a steep edge they take in its tail.", "The empty d shell of Ca is projected on for the shares, and not for the counts.", "The d shell of Ca is wide enough to take in part of the neighbours' states, so its weight at the Fermi level can be too high."], "caution": "Some of these results are doubtful; see the notes after them.", "structure": {"cell": {"a": 17.287, "b": 4.062, "c": 11.114, "beta": 120}, "sites": [["Ca", "4i", 0.0841, 0, 0.4002], ["Ca", "4i", 0.1016, 0, 0.9871], ["Ca", "4i", 0.3495, 0, 0.2658], ["Mg", "4i", 0.3068, 0, 0.7275], ["Cu", "4i", 0.2607, 0, 0.947], ["Cu", "4i", 0.2691, 0, 0.4589]], "relaxed_in": "r²SCAN", "starting_structure": "a calculated one from the Alexandria database"}, "values": {"filled_shells": {"Cu 3d": {"electrons_per_atom": 9.9, "centre_eV": -3.18, "lower_mark_eV": -3.8, "upper_mark_eV": -2.5}}, "states_at_the_fermi_level_per_eV_per_atom": 0.63, "mean_states_per_eV_per_atom_in_ranges_from_the_fermi_level": {"−1.5 to 0 eV": 0.49, "−0.3 to 0 eV": 0.61, "0 to 0.3 eV": 0.69, "0 to 1.5 eV": 0.8}, "shares_at_the_fermi_level_percent": {"Ca 3d": 48, "Cu 3d": 3, "the rest": 49}, "states_at_the_fermi_level_per_eV_per_atom_of_its_element": {"Ca 3d": 0.61, "Cu 3d": 0.057}}, "ground_state": {"method": "r²SCAN", "program": "our DFT code", "energy_above_hull_meV_per_atom": 44, "magnetic_order": "none"}, "notes_on_the_results": {"notes": ["Within 1.5 eV of the Fermi level the density of states, per eV and atom and averaged over about 0.1 eV, is highest (1.10) at the upper end of that range. Within 1.5 eV of the Fermi level it is lowest (0.42) at −1.15 eV.", "The rest of the states lies in shells that aren't named, such as most elements' outer s, or in no orbital, as between the atoms. At the Fermi level it is so large that the named shells are a poor description. Most metals' empty p shells aren't projected on, so their neighbours' counts and shares take in part of that weight."]}, "run_times": {"this_property": ["Our DFT code, r²SCAN single point with density of states, 2 runs (12 atoms, 9×9×9 k-mesh, 17×17×17 k-mesh for the density of states): 2.5 to 3.4 min each on 16 vCPUs (AMD EPYC).", "Of these, the runs added for the analysis of the shells (methods run: r²SCAN) used 41 vCPU-minutes.", "Of these, the runs added for the analysis of the Fermi level (methods run: r²SCAN) used 54 vCPU-minutes.", "A calculation may also rest on runs that weren't added for it."]}}